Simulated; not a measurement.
{"material": "CoGa₃ on 6H-SiC(0001)", "family": "contacts to silicon carbide", "design": {"semiconductor": "6H-SiC", "face": "(0001)", "contact": "CoGa3"}, "name": "CoGa₃ on 6H-SiC(0001)", "semiconductor": "6H-SiC", "semiconductor_face": "(0001)", "contact": "CoGa3", "contact_structure": "relaxed from COD 1536084", "contact_space_group": "P4_2/mnm", "spin": "none, so any magnetic order is left out", "terminating_element": null, "segregated_element": null, "method": "Periodic cells of alternating semiconductor and contact, each with two interfaces and its own orientation of the contact, which takes the strain. The learned potential PET-MAD chose each cell's endings and arrangement. Our DFT code then relaxed all but the semiconductor's middle in r²SCAN (PAW, 480 eV). A barrier joins r²SCAN's Fermi level to the bulk's HSE06 band edges through the electrostatic potential in that middle, with spin–orbit coupling in the valence edge. It is the named face's, and the interface energy is the mean of that face's and the opposite one's. The interface energy is against the bulk semiconductor and the strained contact, whose strain energy is the learned potential's, at the chemical potentials given, which are in the middle of any range that is left free, and against the pure element for any added atoms. That with no reservoir has each cell at the potentials that favour it least, of those that the two crystals allow. A relaxation has settled once its forces are under 0.12 eV/Å and the next step promises under 0.03 eV, or once they are under 0.35 eV/Å and two steps have gained under 0.03 eV.", "check_against_measurements": {"summary": "This method failed its comparison with measurements on such contacts. Against 8 published barriers of cleanly laid or reacted contacts on bare 6H-SiC, it was 0.39 eV off (root mean square), and 0.18 eV too high on average. Seven more, on oxygen-covered 3C-SiC, were 0.71 eV too low. Over all 15, the difference between two contacts was 0.51 eV off, which is worse than the 0.41 eV of predicting none, and had the right sign in only 12 of 23 pairs that differ by 0.2 eV or more. Most compounds, and interface energies, are unchecked. The calculated gaps are 0.11 to 0.14 eV under the measured ones in Hara's thesis (Kyoto University). So these values are this method's, and aren't known to be a real contact's.", "properties": {}}, "notes": ["with one cell, the barrier is that of the arrangement found, and another search could give a different one", "on this polar face the barrier is rough, as the potential's slope in the semiconductor's middle is followed in a straight line to the face", "every interface is clean and at 0 K; the search lets the outer 3 to 4 Å of each crystal mix, which for a reactive metal can take up most or all of the contact, as that may be only 11 Å thick", "the search is short and can miss the lowest arrangement, and the barriers have no image lowering or band bending", "the k-mesh is shifted to leave out the zone's centre, so states at a band's very edge aren't sampled; a negative barrier means that the Fermi level lies in the band, and its size is rough", "VASP supplied the band edges' small steps from the k-mesh to the true extrema, and the spin–orbit shift", "the search could add or remove outer atoms, so the element that meets the contact needn't be the one that usually ends this face"], "electron_barrier_eV": 0.77, "hole_barrier_eV": 2.14, "hse06_band_gap_eV": 2.91, "interface_energy_J_per_m2": 1.76, "interface_energy_with_no_reservoir_J_per_m2": 2.02, "values_are": "means over the cells", "cells_without_a_result": 0, "barrier_standard_error_eV": 0.27, "barrier_standard_error_is": "from the 0.27 eV by which such a contact's cells usually scatter", "chemical_potentials_against_the_elements_eV": {"Si": -0.36, "C": -0.36, "Co": -0.39, "Ga": -0.13}, "cells": [{"contact_face": "(111)", "contact_strains_percent": [5.6, 3.1], "area_angstrom2": 73.8, "formula": "C72Co16Ga40Si76", "electron_barrier_eV": 0.77, "hole_barrier_eV": 2.14, "interface_energy_J_per_m2": 1.76, "rough_electron_barrier_at_the_opposite_face_eV": 1.96, "k_mesh": [4, 4, 1], "largest_force_eV_per_angstrom": 0.107, "relaxation_settled": true, "thickest_mixed_layer_angstrom": 0.0, "contact_atoms": 56, "contact_atoms_over_3.6_angstrom_from_the_semiconductors": 32, "structure_from_the_learned_potential": {"lattice_angstrom": [[9.23, 0.0, 0.0], [-4.615, 7.993, 0.0], [-3.243, -0.311, 33.242]], "species": ["Ga", "Ga", "Ga", "Ga", "Ga", "Ga", "Ga", "Co", "Ga", "Co", "Co", "Co", "Ga", "Ga", "Ga", "Ga", "Si", "Si", "Si", "Si", "C", "C", "C", "C", "C", "C", "C", "C", "C", "Si", "Si", "Si", "Si", "Si", "Si", "Si", "Si", "Si", "C", "C", "C", "C", "C", "C", "C", "C", "C", "Si", "Si", "Si", "Si", "Si", "Si", "Si", "Si", "Si", "C", "C", "C", "C", "C", "C", "C", "C", "C", "Si", "Si", "Si", "Si", "Si", "Si", "Si", "Si", "Si", "C", "C", "C", "C", "C", "C", "C", "C", "C", "Si", "Si", "Si", "Si", "Si", "Si", "Si", "Si", "Si", "C", "C", "C", "C", "C", "C", "C", "C", "C", "Si", "Si", "Si", "Si", "Si", "Si", "Si", "Si", "Si", "C", "C", "C", "C", "C", "C", "C", "C", "C", "Si", "Si", "Si", "Si", "Si", "Si", "Si", "Si", "Si", "C", "C", "C", "C", "C", "C", "C", "C", "C", "Si", "Si", "Si", "Si", "Si", "Si", "Si", "Si", "Si", "C", "C", "C", "C", "C", "C", "C", "C", "C", "Si", "Si", "Si", "Si", "Si", "Si", "Si", "Si", "Si", "Co", "Co", "Co", "Ga", "Ga", "Co", "Ga", "Ga", "Ga", "Ga", "Ga", "Ga", "Ga", "Co", "Ga", "Ga", "Ga", "Co", "Co", "Ga", "Ga", "Co", "Ga", "Ga", "Ga", "Ga", "Ga", "Ga", "Ga", "Ga", "Co", "Ga", "Ga", "Co", "Co", "Ga", "Ga", "Co", "Ga", "Ga"], "cartesian_positions_angstrom": [[0.0, 7.922, -13.132], [-2.462, 6.582, -12.449], [2.45, 6.574, -12.458], [4.616, 4.866, -12.156], [4.611, 2.194, -11.898], [1.541, 1.544, -11.914], [7.679, 1.543, -11.883], [-0.008, 3.417, -11.398], [0.001, 5.827, -11.366], [3.258, 0.142, -11.137], [5.969, 0.136, -11.129], [4.612, 3.779, -9.991], [-1.9, 4.081, -9.903], [1.886, 4.075, -9.905], [3.254, 7.414, -9.863], [-3.252, 7.42, -9.859], [0.021, 1.842, -9.742], [3.285, 1.911, -9.636], [5.925, 1.909, -9.639], [-0.005, 7.554, -9.556], [4.613, 4.386, -7.969], [-1.555, 4.441, -7.911], [1.551, 4.44, -7.91], [3.094, 7.12, -7.862], [-3.096, 7.119, -7.858], [-0.002, 1.805, -7.857], [3.071, 1.756, -7.78], [6.157, 1.757, -7.784], [-0.002, 7.129, -7.796], [3.108, 5.312, -7.338], [6.118, 5.312, -7.337], [-0.002, 5.297, -7.325], [-1.545, 2.693, -7.231], [1.542, 2.692, -7.23], [-0.001, 0.004, -7.228], [4.613, 2.688, -7.202], [1.578, 7.982, -7.193], [-1.58, 7.982, -7.19], [-0.002, 0.012, -5.336], [7.692, 2.669, -5.338], [6.144, 5.328, -5.383], [-1.546, 7.986, -5.315], [1.536, 2.669, -5.336], [-0.001, 5.323, -5.384], [1.543, 7.987, -5.317], [4.614, 2.663, -5.316], [3.084, 5.328, -5.384], [3.084, 7.092, -4.724], [6.154, 1.778, -4.713], [4.615, 4.447, -4.733], [-3.086, 7.092, -4.724], [-0.0, 1.784, -4.715], [-1.545, 4.452, -4.74], [-0.001, 7.091, -4.723], [3.075, 1.777, -4.713], [1.544, 4.452, -4.74], [3.077, 7.105, -2.831], [6.153, 1.776, -2.831], [4.615, 4.441, -2.831], [-3.077, 7.105, -2.831], [0.0, 1.776, -2.831], [-1.538, 4.441, -2.831], [0.0, 7.105, -2.831], [3.077, 1.776, -2.831], [1.538, 4.441, -2.831], [1.538, 6.217, -2.204], [4.615, 0.888, -2.204], [3.077, 3.553, -2.204], [4.615, 6.217, -2.204], [7.692, 0.888, -2.204], [6.153, 3.553, -2.204], [-1.538, 6.217, -2.204], [1.538, 0.888, -2.204], [0.0, 3.553, -2.204], [1.538, 6.217, -0.317], [4.615, 0.888, -0.317], [3.077, 3.553, -0.317], [4.615, 6.217, -0.317], [7.692, 0.888, -0.317], [6.153, 3.553, -0.317], [-1.538, 6.217, -0.317], [1.538, 0.888, -0.317], [0.0, 3.553, -0.317], [0.0, 0.0, 0.314], [7.692, 2.664, 0.314], [6.153, 5.329, 0.314], [-1.538, 7.993, 0.314], [1.538, 2.664, 0.314], [0.0, 5.329, 0.314], [1.538, 7.993, 0.314], [4.615, 2.664, 0.314], [3.077, 5.329, 0.314], [0.0, 0.0, 2.206], [7.692, 2.664, 2.206], [6.153, 5.329, 2.206], [-1.538, 7.993, 2.206], [1.538, 2.664, 2.206], [0.0, 5.329, 2.206], [1.538, 7.993, 2.206], [4.615, 2.664, 2.206], [3.077, 5.329, 2.206], [1.538, 6.217, 2.831], [4.615, 0.888, 2.831], [3.077, 3.553, 2.831], [4.615, 6.217, 2.831], [7.692, 0.888, 2.831], [6.153, 3.553, 2.831], [-1.538, 6.217, 2.831], [1.538, 0.888, 2.831], [0.0, 3.553, 2.831], [1.536, 6.221, 4.722], [4.617, 0.889, 4.722], [3.076, 3.554, 4.725], [4.611, 6.216, 4.729], [7.692, 0.889, 4.724], [6.152, 3.553, 4.726], [-1.538, 6.22, 4.725], [1.542, 0.885, 4.724], [-0.002, 3.555, 4.722], [3.07, 7.107, 5.349], [6.153, 1.775, 5.346], [4.614, 4.44, 5.354], [-3.079, 7.1, 5.346], [0.003, 1.776, 5.335], [-1.541, 4.445, 5.344], [0.001, 7.11, 5.349], [3.082, 1.777, 5.342], [1.536, 4.446, 5.341], [1.536, 4.453, 7.227], [0.01, 1.773, 7.227], [-1.544, 4.447, 7.24], [3.089, 1.776, 7.24], [-3.082, 7.094, 7.247], [6.16, 1.778, 7.247], [3.065, 7.108, 7.252], [-0.002, 7.114, 7.252], [4.613, 4.436, 7.259], [1.553, 2.683, 7.83], [-1.527, 2.67, 7.833], [4.61, 7.986, 7.842], [-1.552, 7.992, 7.854], [-0.001, 5.331, 7.867], [3.068, 5.326, 7.88], [4.628, 2.661, 7.882], [6.148, 5.318, 7.888], [6.147, 0.01, 7.889], [1.578, 2.693, 9.714], [-1.515, 2.659, 9.702], [4.604, 7.969, 9.734], [3.06, 5.321, 9.774], [-1.572, 7.971, 9.741], [-0.011, 5.334, 9.758], [4.642, 2.646, 9.814], [6.135, 5.287, 9.837], [6.134, 0.019, 9.839], [0.055, 1.781, 10.227], [3.081, 1.77, 10.322], [-0.037, 7.102, 10.371], [3.06, 7.092, 10.386], [4.57, 4.417, 10.442], [-1.518, 4.424, 10.388], [-3.118, 7.054, 10.39], [6.214, 1.808, 10.451], [1.518, 4.454, 10.505], [-1.285, 2.687, 11.807], [2.885, 0.094, 11.844], [0.003, 0.147, 11.873], [1.353, 2.118, 12.561], [3.857, 4.159, 12.831], [1.39, 4.461, 12.783], [-0.072, 6.498, 12.852], [2.78, 6.562, 12.864], [6.115, 2.92, 13.257], [3.923, 1.276, 13.482], [8.129, 1.128, 13.683], [-3.161, 7.335, 13.645], [-0.524, 3.936, 14.024], [1.316, 6.233, 14.81], [2.251, 3.831, 14.902], [5.929, 0.538, 15.245], [-0.944, 6.586, 15.434], [7.329, 2.564, 15.443], [4.542, 2.733, 15.203], [3.674, 6.596, 15.361], [6.003, 4.665, 15.5], [-3.241, 6.972, 15.972], [0.055, 1.245, 16.105], [2.681, 1.252, 16.046], [1.376, 5.538, 17.028], [3.653, 3.869, 17.145], [-0.878, 3.819, 17.118], [5.882, 2.259, 17.289], [-1.874, 6.46, 17.996], [4.558, 6.505, 17.96], [1.385, 0.663, 18.027], [1.379, 2.976, 18.814], [8.238, 1.111, 18.65], [2.785, 5.075, 18.968], [-0.05, 5.052, 18.948], [3.688, 1.102, 18.673], [1.36, 7.16, 19.206], [5.956, 1.588, 19.515], [4.543, 3.704, 19.911], [-1.823, 3.691, 19.905]]}, "structure_relaxed_in_r2scan": {"lattice_angstrom": [[9.23, 0.0, 0.0], [-4.615, 7.993, 0.0], [-3.269, -0.252, 33.297]], "species": ["Ga", "Ga", "Ga", "Ga", "Ga", "Ga", "Ga", "Co", "Ga", "Co", "Co", "Co", "Ga", "Ga", "Ga", "Ga", "Si", "Si", "Si", "Si", "C", "C", "C", "C", "C", "C", "C", "C", "C", "Si", "Si", "Si", "Si", "Si", "Si", "Si", "Si", "Si", "C", "C", "C", "C", "C", "C", "C", "C", "C", "Si", "Si", "Si", "Si", "Si", "Si", "Si", "Si", "Si", "C", "C", "C", "C", "C", "C", "C", "C", "C", "Si", "Si", "Si", "Si", "Si", "Si", "Si", "Si", "Si", "C", "C", "C", "C", "C", "C", "C", "C", "C", "Si", "Si", "Si", "Si", "Si", "Si", "Si", "Si", "Si", "C", "C", "C", "C", "C", "C", "C", "C", "C", "Si", "Si", "Si", "Si", "Si", "Si", "Si", "Si", "Si", "C", "C", "C", "C", "C", "C", "C", "C", "C", "Si", "Si", "Si", "Si", "Si", "Si", "Si", "Si", "Si", "C", "C", "C", "C", "C", "C", "C", "C", "C", "Si", "Si", "Si", "Si", "Si", "Si", "Si", "Si", "Si", "C", "C", "C", "C", "C", "C", "C", "C", "C", "Si", "Si", "Si", "Si", "Si", "Si", "Si", "Si", "Si", "Co", "Co", "Co", "Ga", "Ga", "Co", "Ga", "Ga", "Ga", "Ga", "Ga", "Ga", "Ga", "Co", "Ga", "Ga", "Ga", "Co", "Co", "Ga", "Ga", "Co", "Ga", "Ga", "Ga", "Ga", "Ga", "Ga", "Ga", "Ga", "Co", "Ga", "Ga", "Co", "Co", "Ga", "Ga", "Co", "Ga", "Ga"], "cartesian_positions_angstrom": [[0.021, 7.991, -13.138], [-2.366, 6.616, -12.585], [2.433, 6.506, -12.506], [4.691, 4.835, -12.206], [4.718, 2.236, -11.874], [1.466, 1.528, -11.787], [7.665, 1.449, -12.09], [-0.007, 3.395, -11.417], [0.01, 5.799, -11.357], [3.241, 0.16, -11.149], [5.985, 0.092, -11.168], [4.708, 3.83, -9.977], [-1.922, 4.146, -9.887], [1.83, 4.06, -9.902], [3.231, 7.404, -9.852], [-3.169, 7.192, -9.87], [-0.361, 1.906, -9.713], [3.375, 1.951, -9.666], [6.095, 1.888, -9.623], [0.006, 7.561, -9.569], [4.627, 4.387, -7.938], [-1.552, 4.437, -7.88], [1.549, 4.443, -7.913], [3.088, 7.109, -7.857], [-3.09, 7.108, -7.86], [-0.014, 1.802, -7.864], [3.07, 1.768, -7.82], [6.151, 1.75, -7.753], [-0.002, 7.133, -7.813], [3.11, 5.304, -7.331], [6.127, 5.306, -7.304], [-0.002, 5.303, -7.318], [-1.55, 2.694, -7.198], [1.533, 2.693, -7.248], [-0.004, -0.002, -7.24], [4.613, 2.688, -7.203], [1.571, 7.978, -7.183], [-1.575, 7.99, -7.209], [-0.001, 0.01, -5.341], [7.691, 2.669, -5.318], [6.146, 5.329, -5.364], [-1.545, 7.992, -5.327], [1.534, 2.667, -5.348], [0.0, 5.328, -5.382], [1.544, 7.984, -5.311], [4.611, 2.661, -5.315], [3.083, 5.325, -5.379], [3.084, 7.092, -4.725], [6.151, 1.775, -4.71], [4.613, 4.446, -4.73], [-3.083, 7.098, -4.725], [0.0, 1.78, -4.716], [-1.541, 4.453, -4.733], [-0.002, 7.094, -4.723], [3.072, 1.778, -4.716], [1.541, 4.45, -4.742], [3.077, 7.105, -2.831], [6.153, 1.776, -2.831], [4.615, 4.441, -2.831], [-3.077, 7.105, -2.831], [0.0, 1.776, -2.831], [-1.538, 4.441, -2.831], [0.0, 7.105, -2.831], [3.077, 1.776, -2.831], [1.538, 4.441, -2.831], [1.538, 6.217, -2.204], [4.615, 0.888, -2.204], [3.077, 3.553, -2.204], [4.615, 6.217, -2.204], [7.692, 0.888, -2.204], [6.153, 3.553, -2.204], [-1.538, 6.217, -2.204], [1.538, 0.888, -2.204], [0.0, 3.553, -2.204], [1.538, 6.217, -0.317], [4.615, 0.888, -0.317], [3.077, 3.553, -0.317], [4.615, 6.217, -0.317], [7.692, 0.888, -0.317], [6.153, 3.553, -0.317], [-1.538, 6.217, -0.317], [1.538, 0.888, -0.317], [0.0, 3.553, -0.317], [0.0, 0.0, 0.314], [7.692, 2.664, 0.314], [6.153, 5.329, 0.314], [-1.538, 7.993, 0.314], [1.538, 2.664, 0.314], [0.0, 5.329, 0.314], [1.538, 7.993, 0.314], [4.615, 2.664, 0.314], [3.077, 5.329, 0.314], [0.0, 0.0, 2.206], [7.692, 2.664, 2.206], [6.153, 5.329, 2.206], [-1.538, 7.993, 2.206], [1.538, 2.664, 2.206], [0.0, 5.329, 2.206], [1.538, 7.993, 2.206], [4.615, 2.664, 2.206], [3.077, 5.329, 2.206], [1.538, 6.217, 2.831], [4.615, 0.888, 2.831], [3.077, 3.553, 2.831], [4.615, 6.217, 2.831], [7.692, 0.888, 2.831], [6.153, 3.553, 2.831], [-1.538, 6.217, 2.831], [1.538, 0.888, 2.831], [0.0, 3.553, 2.831], [1.536, 6.22, 4.724], [4.618, 0.889, 4.722], [3.077, 3.553, 4.726], [4.612, 6.216, 4.73], [7.692, 0.887, 4.723], [6.152, 3.554, 4.725], [-1.539, 6.22, 4.725], [1.542, 0.885, 4.725], [-0.002, 3.554, 4.724], [3.071, 7.106, 5.351], [6.154, 1.777, 5.344], [4.614, 4.44, 5.355], [-3.079, 7.101, 5.349], [0.002, 1.774, 5.336], [-1.543, 4.446, 5.344], [-0.0, 7.11, 5.35], [3.082, 1.776, 5.343], [1.536, 4.444, 5.344], [1.534, 4.448, 7.23], [0.008, 1.772, 7.226], [-1.545, 4.449, 7.237], [3.089, 1.772, 7.238], [-3.084, 7.097, 7.252], [6.159, 1.78, 7.241], [3.065, 7.105, 7.251], [-0.003, 7.114, 7.25], [4.611, 4.438, 7.256], [1.554, 2.675, 7.838], [-1.528, 2.674, 7.833], [4.606, 7.986, 7.852], [-1.551, 7.99, 7.864], [-0.004, 5.333, 7.872], [3.067, 5.324, 7.888], [4.627, 2.664, 7.881], [6.144, 5.319, 7.898], [6.147, 0.013, 7.89], [1.574, 2.678, 9.721], [-1.512, 2.674, 9.695], [4.594, 7.964, 9.747], [3.054, 5.317, 9.773], [-1.566, 7.969, 9.753], [-0.011, 5.338, 9.762], [4.641, 2.654, 9.806], [6.13, 5.296, 9.846], [6.136, 0.023, 9.824], [0.035, 1.779, 10.237], [3.092, 1.766, 10.337], [-0.026, 7.103, 10.387], [3.045, 7.085, 10.395], [4.566, 4.42, 10.463], [-1.524, 4.434, 10.396], [-3.118, 7.064, 10.416], [6.211, 1.812, 10.437], [1.512, 4.44, 10.514], [-1.363, 2.699, 11.788], [2.922, 0.098, 11.849], [-0.019, 0.156, 11.866], [1.358, 2.093, 12.523], [3.852, 4.272, 12.854], [1.378, 4.421, 12.764], [-0.028, 6.505, 12.828], [2.716, 6.586, 12.823], [6.108, 3.007, 13.282], [3.991, 1.312, 13.435], [8.055, 1.142, 13.638], [-3.168, 7.329, 13.604], [-0.526, 3.924, 13.992], [1.314, 6.21, 14.814], [2.199, 3.726, 14.889], [5.967, 0.518, 15.294], [-0.942, 6.621, 15.378], [7.378, 2.557, 15.456], [4.564, 2.708, 15.227], [3.767, 6.435, 15.177], [6.043, 4.629, 15.559], [-3.234, 6.947, 15.948], [0.066, 1.22, 16.089], [2.664, 1.226, 15.982], [1.387, 5.533, 17.022], [3.627, 3.821, 17.178], [-0.833, 3.789, 17.156], [5.938, 2.255, 17.3], [-1.845, 6.476, 17.977], [4.534, 6.498, 17.889], [1.372, 0.614, 18.028], [1.375, 2.931, 18.918], [8.271, 1.083, 18.731], [2.782, 5.102, 18.973], [-0.054, 5.072, 18.957], [3.724, 1.119, 18.506], [1.343, 7.183, 19.212], [5.988, 1.603, 19.523], [4.513, 3.729, 19.97], [-1.789, 3.682, 19.949]]}}], "notes_on_the_results": {"notes": ["the search could add or remove atoms at the chemical potentials given, as if from a reservoir, and the interface energy includes what that gained; had the two crystals been their only source, with pure elements left over, the same cells would give 2.02 J/m², or less if those elements reacted in turn"]}, "run_times": ["structure search with the learned potential PET-MAD (204 atoms): 1,197 s on 16 vCPUs (AMD EPYC).", "r²SCAN relaxation in our DFT code (204 atoms): 305 s on 16 vCPUs (AMD EPYC).", "r²SCAN single point in our DFT code (204 atoms): 2,081 s on 16 vCPUs (Intel Xeon)."]}